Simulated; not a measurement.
{"formula": "LiPr4Ge4", "space_group": "Pnma", "property": "Bader charges", "method": {"name": "r²SCAN, with Bader's analysis of the density", "program": "our DFT code", "known_error": "In our tests on ten compounds of lanthanides with 4f in the core, our DFT code's charge on the lanthanide was 0.03 to 0.08 e higher than VASP's, and no other element's differed by more."}, "notes": ["Sites are numbered by element in the order of the structure's list, and are given only where an element's atoms differ by 0.05 e or more.", "A Bader charge is not an oxidation state: in a salt it's usually smaller, and in an alloy it also counts how the atoms share the space.", "Our own script averages the atoms' charges, and gives any maximum of the density on a bond between two like atoms of a non-metal or metalloid to those atoms.", "Electrons between the atoms, as in an electride, count as an atom's unless the density has a maximum there.", "The remaining notes are on the crystal's structure and ground state.", "Pr is calculated as trivalent, with its 4f electrons held in the core, so their moment and levels are left out. Its PAW file is pslibrary's, regenerated with an added f projector that was set by agreement with VASP."], "structure": {"cell": {"a": 7.509, "b": 15.356, "c": 8.052}, "sites": [["Li", "4c", 0.1601, 0.25, 0.0334], ["Pr", "8d", 0.0285, 0.6025, 0.6903], ["Pr", "8d", 0.1765, 0.6278, 0.1802], ["Ge", "4c", 0.0148, 0.25, 0.5797], ["Ge", "4c", 0.2672, 0.25, 0.3702], ["Ge", "8d", 0.1548, 0.0361, 0.9689]], "relaxed_in": "r²SCAN", "starting_structure": "a calculated one from the Materials Project"}, "values": {"mean_charges_e": {"Li": 0.86, "Pr": 1.39, "Ge": -1.61}, "charges_of_unlike_sites_e": {"Pr1": 1.42, "Pr2": 1.36, "Ge1": -1.66, "Ge2": -1.61, "Ge3": -1.58}, "mean_basin_volumes_Å3": {"Li": 4.2, "Pr": 23.7, "Ge": 33.3}}, "ground_state": {"method": "r²SCAN", "program": "our DFT code", "energy_above_hull_meV_per_atom": 0, "magnetic_order_without_4f_moments": "none"}, "run_times": {"this_property": ["Our DFT code, r²SCAN single point with Bader charges (36 atoms, 100 k-points): 45 s on 16 vCPUs (AMD EPYC)."]}}